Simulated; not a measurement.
{"title": "SiH₄(g) → SiH₃* + H*, at two bonded surface atoms (bare In and bare N) on InN(10-10)", "sort": "dissociative adsorption", "process": "epitaxy on InN from the vapour, or its doping, pretreatment or contamination", "equation": "SiH₄(g) → SiH₃* + H*", "surface": "InN(10-10): the unreconstructed m-plane. It is clean. The site is two bonded surface atoms (In and N), which are bare. In the equation, * marks a group on the surface.", "molecules": ["silane"], "series": [{"series": "dissociative adsorption, as the crystal changes (reaction: SiH₄(g) → SiH₃* + H*; face: (10-10); cover of the other sites: none; site: two bonded surface atoms)", "what_changes": "the crystal", "here": "InN, at two bonded surface atoms (bare In and bare N)"}, {"series": "dissociative adsorption, as the reaction changes (crystal: InN; face: (10-10); cover of the other sites: none; at two bonded surface atoms (bare In and bare N))", "what_changes": "the reaction", "here": "SiH₄(g) → SiH₃* + H*"}, {"series": "dissociative adsorption, as the face changes (reaction: SiH₄(g) → SiH₃* + H*; crystal: InN; cover of the other sites: none)", "what_changes": "the face", "here": "(10-10), at two bonded surface atoms (bare In and bare N)"}, {"series": "dissociative adsorption, as the site changes (reaction: SiH₄(g) → SiH₃* + H*; crystal: InN; face: (10-10); cover of the other sites: none)", "what_changes": "the site", "here": "at two bonded surface atoms (bare In and bare N)"}], "method": {"slab": "The slab has 6 atomic layers, and was built at the bulk's r²SCAN+rVV10 lattice constants. Its lowest two layers are held, as is the underside's ending of H. The top's reconstruction and cover were chosen, and weren't tested against others. For this record DFT relaxed all but the 48 held atoms of the slab's 112 (In₄₈N₄₈H₁₆), in a periodic cell of 14.15 by 11.41 Å at 90° (1.61 nm²) that is 25 Å high.", "dft": "Plane-wave PAW DFT in our DFT code, with a cutoff of 510 eV (around which the plane waves fade out), a 2×2 mesh of k-points shifted from Γ by 0.5 and 0.5 of a step, Gaussian smearing of 0.02 eV and a dipole correction. Each gas is one molecule in a box, at the same cutoff. Structures were converged on r²SCAN+rVV10's own forces, to 0.03 eV/Å unless a doubt says otherwise, by our optimiser, in which a learned potential only chooses the next point. Each energy is then a single point with a search for lower electronic states, magnetic ones included. The values in HSE06-D3(BJ), rev-vdW-DF2 and RPBE are such single points on r²SCAN+rVV10's structures, and not those methods' own minima or saddles. RPBE has no dispersion term, so can put a state that dispersion binds, as it does a large adsorbed molecule, far too high.", "search": "Paths were searched with the potential PET-MAD (PET-MAD-S 1.6, learned from r²SCAN without spin), with D3(BJ) added. From 2 choices of reacting atoms it relaxed 99 poses with the bonds half made, tried to climb from 16 of them to saddles, and drove the bonds from 10 other starts, and found 9 paths, repeats included. The choices were of these sorts: SiH₃ goes to the In atom and H to the N atom; SiH₃ goes to the N atom and H to the In atom. 3 of the lowest paths were then tried in DFT. The record gives one that runs downhill from the gas if there is one, and otherwise the lowest, preferring those without side reactions. Each saddle has a negative curvature in DFT, and was followed down on both sides. A lower path, or another reaction altogether, may exist. Any barrier between the gas and the path's start wasn't searched for in DFT.", "zero_point_terms": "They are harmonic, from the vibrations of 11 atoms at and around the reacting bonds, with all the others held. Each is for r²SCAN+rVV10's own states, and needn't suit a method whose value is between others.", "warnings": "The optimiser's points go through the program's interface for dynamics, which can warn of a trajectory's energy whenever the search jumps to an unrelated structure. A real change of electronic state at a given structure shows against its single point, and is then listed as a doubt."}, "known_errors": ["This sort of step missed our check against measurements. Against 3 measured activation energies of hydrides' and HCl's sticking on Si(001) and Ge(001), with zero-point terms added and the lowest of our mechanisms for each, r²SCAN+rVV10 was off by 0.33 eV on average (98% of their mean size), and too low in each. On the same structures the error was 0.26 eV (77%) in HSE06-D3(BJ), 0.21 eV (62%) in rev-vdW-DF2, 0.19 eV (57%) in RPBE. An apparent activation energy of sticking is only a rough measure of the saddle's energy from the gas.", "In 94 random steps of this kind, a second search with two to four times the tries found a path more than 0.1 eV lower, or one with no barrier, in 6, where barriers averaged 1.0 eV. Six slower ones hadn't ended, and neither search can find a mechanism that wasn't among its routes.", "On our structures, mostly of non-metals, VASP's single points repeated 133 of r²SCAN+rVV10's barriers to 0.008 eV on average (1% of their mean size), and 159 reaction energies to 0.012 eV (1%). A finer k-mesh moved such values by under 0.01 eV on average (under 1%), and by 0.17 eV at most.", "Energies are electronic ones, extrapolated to no smearing, with no zero-point, thermal or entropy terms and no spin–orbit coupling. They hold for this slab and coverage, and the slab's size wasn't varied for this case."], "reacting_bonds": {"site_and_mechanism": "SiH₃ goes to the N atom and H to the In atom", "bonds_to_form": ["Si113–N6", "H114–In2"], "bonds_to_break": ["Si113–H114"]}, "outcome": "One saddle was found on the path.", "values": [{"quantity": "barrier", "definition": "The energy of the saddle less that of the adsorbed complex. The path itself starts 0.11 eV above the latter, and no barrier between those two was calculated.", "eV": {"r²SCAN+rVV10": 0.2, "HSE06-D3(BJ)": 0.15, "rev-vdW-DF2": 0.23, "RPBE": 0.21}, "agreement": "The slab's 3 methods with dispersion span 0.08 eV, or 40% of r²SCAN+rVV10's value.", "zero_point_term_to_add_eV": {"r²SCAN+rVV10": 0.0}}, {"quantity": "saddle's energy from the gas", "definition": "The energy of the saddle less that of the reactants apart. It's negative where the saddle lies below the gas's level.", "eV": {"r²SCAN+rVV10": -0.27, "HSE06-D3(BJ)": -0.42, "rev-vdW-DF2": -0.14, "RPBE": 0.28}, "agreement": "The slab's 3 methods with dispersion agree on the sign, and span 0.28 eV, or 104% of r²SCAN+rVV10's value. RPBE, without dispersion, has the opposite sign to r²SCAN+rVV10.", "zero_point_term_to_add_eV": {"r²SCAN+rVV10": 0.04}}, {"quantity": "reverse barrier", "definition": "The energy of the saddle less that of the path's end.", "eV": {"r²SCAN+rVV10": 2.37, "HSE06-D3(BJ)": 2.38, "rev-vdW-DF2": 2.18, "RPBE": 2.0}, "agreement": "The slab's 3 methods with dispersion span 0.20 eV, or 8% of r²SCAN+rVV10's value.", "zero_point_term_to_add_eV": {"r²SCAN+rVV10": 0.01}}, {"quantity": "largest rise", "definition": "Each method's own largest rise from one state to a later one, between the reactants and the products, among the states that it calculated. In r²SCAN+rVV10 it's from the adsorbed complex to the saddle.", "eV": {"r²SCAN+rVV10": 0.2, "HSE06-D3(BJ)": 0.15, "rev-vdW-DF2": 0.23, "RPBE": 0.28}, "agreement": "The slab's 3 methods with dispersion span 0.08 eV, or 40% of r²SCAN+rVV10's value.", "zero_point_term_to_add_eV": {"r²SCAN+rVV10": 0.0}}, {"quantity": "adsorption energy", "definition": "The energy of the adsorbed complex less that of the reactants apart. It's negative where the gas binds, before it reacts. Only places near the reacting sites were searched.", "eV": {"r²SCAN+rVV10": -0.47, "HSE06-D3(BJ)": -0.56, "rev-vdW-DF2": -0.37, "RPBE": 0.07}, "agreement": "The slab's 3 methods with dispersion agree on the sign, and span 0.19 eV, or 40% of r²SCAN+rVV10's value. RPBE, without dispersion, has the opposite sign to r²SCAN+rVV10.", "zero_point_term_to_add_eV": {"r²SCAN+rVV10": 0.04}}, {"quantity": "reaction energy", "definition": "The energy of the path's end less that of the reactants apart. It's negative where the step releases energy. The product is the minimum in which this path ends, and may not be the lowest.", "eV": {"r²SCAN+rVV10": -2.64, "HSE06-D3(BJ)": -2.79, "rev-vdW-DF2": -2.33, "RPBE": -1.73}, "agreement": "The slab's 3 methods with dispersion agree on the sign, and span 0.46 eV, or 17% of r²SCAN+rVV10's value. RPBE, without dispersion, has the same sign as r²SCAN+rVV10.", "zero_point_term_to_add_eV": {"r²SCAN+rVV10": 0.03}}], "rate_constants": {"about": "log₁₀ of rates in s⁻¹ over one saddle at one site, by harmonic transition-state theory. Each takes its method's energies, and r²SCAN+rVV10's quantum vibrations of the atoms that the zero-point terms cover, with those under 50 cm⁻¹ raised to that. The spread is that of the methods with dispersion. It isn't the whole error, since tunnelling, other paths, anharmonic motion and the other atoms' entropy are left out. None is given where a barrier is too low for the theory, or from a molecule that the method binds by under 3kT. They haven't been checked against measurements, and aren't rates of growth or etching.", "tables": [{"of": "From the gas over the saddle. It's for a free site and an ideal gas at 1 Torr, and holds while adsorbed molecules mostly desorb again. None is given where they would mostly fill the site.", "rates": [{"celsius": 400, "log10_per_second": {"r²SCAN+rVV10": 4.5, "HSE06-D3(BJ)": null, "rev-vdW-DF2": 3.6, "RPBE": 0.4}}, {"celsius": 550, "log10_per_second": {"r²SCAN+rVV10": 4.3, "HSE06-D3(BJ)": null, "rev-vdW-DF2": 3.5, "RPBE": 0.9}}, {"celsius": 700, "log10_per_second": {"r²SCAN+rVV10": 4.2, "HSE06-D3(BJ)": null, "rev-vdW-DF2": 3.5, "RPBE": 1.3}}]}, {"of": "From the adsorbed complex over the saddle. The molecule can desorb instead, so this doesn't rank gases by how readily they react.", "rates": [{"celsius": 400, "log10_per_second": {"r²SCAN+rVV10": 10.8, "HSE06-D3(BJ)": 11.1, "rev-vdW-DF2": 10.5, "RPBE": null}, "spread_in_decades": 0.6}, {"celsius": 550, "log10_per_second": {"r²SCAN+rVV10": 11.0, "HSE06-D3(BJ)": 11.3, "rev-vdW-DF2": 10.8, "RPBE": null}, "spread_in_decades": 0.5}, {"celsius": 700, "log10_per_second": {"r²SCAN+rVV10": 11.2, "HSE06-D3(BJ)": 11.4, "rev-vdW-DF2": 11.0, "RPBE": null}, "spread_in_decades": 0.4}]}, {"of": "Backwards from the path's end over the saddle.", "rates": [{"celsius": 400, "log10_per_second": {"r²SCAN+rVV10": -4.3, "HSE06-D3(BJ)": -4.4, "rev-vdW-DF2": -2.9, "RPBE": -1.6}, "spread_in_decades": 1.5}, {"celsius": 550, "log10_per_second": {"r²SCAN+rVV10": -1.1, "HSE06-D3(BJ)": -1.1, "rev-vdW-DF2": 0.1, "RPBE": 1.2}, "spread_in_decades": 1.2}, {"celsius": 700, "log10_per_second": {"r²SCAN+rVV10": 1.2, "HSE06-D3(BJ)": 1.2, "rev-vdW-DF2": 2.2, "RPBE": 3.1}, "spread_in_decades": 1.0}]}]}, "states": {"about": "All of these are r²SCAN+rVV10's, unless a key names another method. An atom's number is its place in the cell, and a bonded neighbour is any atom within about 1.3 times the sum of the covalent radii, which at a saddle can be a mere contact. Energies count from the surface before the step, with any arriving gas far away. An imaginary wavenumber is from DFT's curvature along a direction that the optimiser's model gave, so its size is a lower limit. Stiff vibrations are the harmonic ones above 1300 cm⁻¹, of the atoms around the reacting bonds alone. A slab's gap and edges are those of the whole thin slab at its k-points, surface states and underside included, so they aren't the material's own. Those points omit Γ, so they can overstate even the slab's gap, and serve only to compare states. Where a molecule has no bound empty level, its LUMO is a state of its box. The dipole is the whole cell's, and is positive where its positive end is on top.", "in_order": [{"state": "the surface before the step", "is": "a minimum", "bonded_neighbours_Å": {"In2": "N6 2.04, N23 2.12, N22 2.12", "N6": "In2 2.04, In27 2.10, In26 2.11"}, "bader_charges_e": {"In2": 1.42, "N6": -1.45}, "gap_eV": {"r²SCAN+rVV10": 1.18, "HSE06-D3(BJ)": 1.8}, "band_edges_from_the_vacuum_eV": {"r²SCAN+rVV10": {"highest_filled": -5.43, "lowest_empty": -4.24}, "HSE06-D3(BJ)": {"highest_filled": -5.75, "lowest_empty": -3.95}}, "dipole_e_Å": 0.51}, {"state": "the arriving gas", "is": "a molecule of SiH₄", "lengths_Å": {"Si113–H114": 1.48}, "stiff_vibrations_per_cm": [2237, 2242, 2243, 2244], "bonded_neighbours_Å": {"Si113": "H116 1.48, H115 1.48, H114 1.48, H117 1.48", "H114": "Si113 1.48"}, "bader_charges_e": {"Si113": 2.77, "H114": -0.69}, "homo_lumo_gap_eV": {"r²SCAN+rVV10": 8.81, "HSE06-D3(BJ)": 9.0}}, {"state": "the adsorbed complex", "is": "a minimum off the path, the lowest that was found with the gas whole, which may lie at another site", "energy_eV": -0.47, "lengths_Å": {"Si113–H114": 1.51, "H114–In2": 2.18, "Si113–In2": 3.56}, "stiff_vibrations_per_cm": [2054, 2188, 2241, 2281], "bonded_neighbours_Å": {"In2": "N6 2.05, N22 2.13, N23 2.13, H114 2.18", "Si113": "H116 1.47, H117 1.48, H115 1.49, H114 1.51", "H114": "Si113 1.51, In2 2.18"}, "bader_charges_e": {"In2": 1.47, "Si113": 2.76, "H114": -0.7, "sum over the atoms from the gas": 0.01}, "gap_eV": {"r²SCAN+rVV10": 1.18, "HSE06-D3(BJ)": 1.8}, "dipole_e_Å": 0.61}, {"state": "the path's start", "is": "a minimum", "energy_eV": -0.36, "lengths_Å": {"Si113–N6": 3.28, "H114–In2": 2.27, "Si113–H114": 1.51}}, {"state": "the saddle", "is": "a saddle", "energy_eV": -0.27, "lengths_Å": {"Si113–N6": 2.49, "H114–In2": 2.16, "Si113–H114": 1.54}, "angles_deg": {"H114–Si113–N6": 80, "Si113–H114–In2": 115}, "imaginary_wavenumber_per_cm": 128, "stiff_vibrations_per_cm": [1841, 2097, 2216, 2248], "bonded_neighbours_Å": {"In2": "N6 2.08, N22 2.11, N23 2.11, H114 2.16, Si113 3.13", "N6": "In2 2.08, In26 2.11, In27 2.11", "Si113": "H115 1.48, H116 1.48, H117 1.51, H114 1.54, In2 3.13", "H114": "Si113 1.54, In2 2.16"}, "bader_charges_e": {"In2": 1.5, "N6": -1.51, "Si113": 2.77, "H114": -0.69, "sum over the atoms from the gas": 0.0}, "gap_eV": {"r²SCAN+rVV10": 1.17, "HSE06-D3(BJ)": 1.8}, "dipole_e_Å": 0.4}, {"state": "the path's end", "is": "a minimum", "energy_eV": -2.64, "lengths_Å": {"Si113–N6": 1.72, "H114–In2": 1.73, "Si113–H114": 3.29}, "stiff_vibrations_per_cm": [1769, 1831, 2217, 2226], "bonded_neighbours_Å": {"In2": "H114 1.73, N23 2.17, N22 2.17, N6 2.25", "N6": "Si113 1.72, In27 2.19, In26 2.19, In2 2.25", "Si113": "H117 1.48, H116 1.48, H115 1.55, N6 1.72", "H114": "In2 1.73"}, "bader_charges_e": {"In2": 1.43, "N6": -1.92, "Si113": 2.87, "H114": -0.35, "sum over the atoms from the gas": 0.45}, "gap_eV": {"r²SCAN+rVV10": 1.18, "HSE06-D3(BJ)": 1.83}, "dipole_e_Å": 0.47, "other_bonds_since_the_reactants": "In10–H115 formed"}]}, "structures": {"about": "Positions in Å of the reacting groups and the atoms that hold them, with the vacuum along +z. The slab is periodic in its plane, so two bonded atoms may be printed a cell apart. The minima and saddles are r²SCAN+rVV10's.", "the path's start": "In2 5.31 2.98 14.56; N6 5.31 5.01 14.84; In10 5.31 8.71 14.54; N22 3.53 2.12 13.78; N23 7.08 2.12 13.78; In26 3.55 5.66 13.88; In27 7.07 5.66 13.88; Si113 5.33 3.59 17.80; H114 5.32 2.47 16.78; H115 6.56 4.38 17.60; H116 4.09 4.37 17.62; H117 5.34 2.90 19.11", "the saddle": "In2 5.31 2.94 14.56; N6 5.31 4.99 14.83; In10 5.31 8.72 14.54; N22 3.53 2.11 13.78; N23 7.09 2.11 13.78; In26 3.55 5.67 13.88; In27 7.06 5.67 13.88; Si113 5.32 4.50 17.28; H114 5.31 3.06 16.72; H115 6.61 5.21 17.13; H116 4.03 5.21 17.14; H117 5.33 4.05 18.71", "the path's end": "In2 5.31 2.78 14.98; N6 5.31 5.03 14.85; In10 5.31 8.67 14.62; N22 3.60 2.16 13.81; N23 7.02 2.16 13.81; In26 3.49 5.66 13.79; In27 7.12 5.66 13.79; Si113 5.30 5.73 16.41; H114 5.31 2.45 16.68; H115 5.32 7.28 16.30; H116 4.07 5.48 17.20; H117 6.52 5.45 17.22"}, "run_times": ["relaxations with the learned potential PET-MAD and D3(BJ) (112 atoms): 45 s on 8 vCPUs (AMD EPYC).", "search for the step's paths with the learned potential PET-MAD and D3(BJ) (117 atoms): 2,285 s on 16 vCPUs (AMD EPYC).", "r²SCAN+rVV10 relaxation in our DFT code, with the learned potential PET-MAD choosing the steps, 4 runs (112 to 117 atoms): 50 to 566 s each on 16 vCPUs (AMD EPYC, Intel Xeon).", "r²SCAN+rVV10 single point in our DFT code, with a search for lower electronic states, 7 runs (112 to 117 atoms): 121 to 558 s each on 16 vCPUs (AMD EPYC, Intel Xeon).", "r²SCAN+rVV10 relaxation of a molecule in our DFT code, with the learned potential PET-MAD choosing the steps (5 atoms): 19 s on 8 vCPUs (AMD EPYC).", "r²SCAN+rVV10 single point of a molecule in our DFT code, with a search for lower electronic states (5 atoms): 20 s on 8 vCPUs (AMD EPYC).", "r²SCAN+rVV10 search for saddles and their ends in our DFT code, with the learned potential PET-MAD choosing the steps (117 atoms): 1,341 s on 16 vCPUs (AMD EPYC).", "rev-vdW-DF2 single point of a molecule in our DFT code, with a search for lower electronic states (5 atoms): 10 s on 8 vCPUs (AMD EPYC).", "RPBE single point of a molecule in our DFT code, with a search for lower electronic states (5 atoms): 6 s on 8 vCPUs (AMD EPYC).", "HSE06-D3(BJ) single point of a molecule in our DFT code, with a search for lower electronic states (5 atoms): 15 s on 8 vCPUs (AMD EPYC).", "rev-vdW-DF2 single point in our DFT code, with a search for lower electronic states (112 atoms): 107 s on 16 vCPUs (AMD EPYC).", "RPBE single point in our DFT code, with a search for lower electronic states (112 atoms): 62 s on 16 vCPUs (AMD EPYC).", "HSE06-D3(BJ) single point in our DFT code, with a search for lower electronic states (112 atoms): 29 s on one H200.", "rev-vdW-DF2 single points on 3 structures in our DFT code, with a search for lower electronic states (117 atoms): 1,053 s on 16 vCPUs (Intel Xeon).", "RPBE single points on 3 structures in our DFT code, with a search for lower electronic states (117 atoms): 484 s on 16 vCPUs (AMD EPYC).", "HSE06-D3(BJ) single points on 3 structures in our DFT code, with a search for lower electronic states (117 atoms): 84 s on one H100.", "r²SCAN+rVV10 force constants by finite differences in our DFT code, 4 runs (112 to 117 atoms): 475 to 2,525 s each on 16 vCPUs (AMD EPYC, Intel Xeon).", "r²SCAN+rVV10 force constants by finite differences in our DFT code (5 atoms): 48 s on 8 vCPUs (AMD EPYC)."]}